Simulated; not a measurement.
{"formula": "ZrAgSn2", "space_group": "P4/nmm", "property": "relaxed structure and formation energy", "method": {"name": "r²SCAN", "program": "dft", "known_error": "On alloys and other crystals with few anions or none in our tests, it missed measured formation enthalpies by 0.05 eV per atom and volumes by 1.5% on average. Its competing phases and elements may have used any of our builds. Put on one zero, their energies agreed within 0.13 meV per atom in nine of ten, but about one magnetic run in fifty ended in another state."}, "notes": ["A learned potential took the relaxation's first steps, and DFT finished it. No distortion of lower symmetry was looked for, except any that an order of spins or orbitals brings, so the crystal may be unstable against one.", "The values with spin–orbit coupling rest on a further run, with no atom moved. All the others leave it out.", "The hull is built from a list of measured and predicted phases of these elements, in the same method. Most of those were relaxed by a learned potential and then loosely by DFT, which in a few left the potential's cell as it was.", "In our tests the cohesive energies of 22 transition metals missed by 0.4 eV per atom on average, and a compound carries its elements' errors in proportion.", "The states at the Fermi level are averaged over about 0.1 eV.", "A label such as Sn1 counts that element's sites, in the structure's order.", "The formation energy is relative to ω-Zr (lower in r²SCAN than its usual form), fcc Ag and grey Sn.", "Our list of phases has no other structure of this formula, so none was compared.", "r²SCAN puts grey tin, the reference for Sn, about 0.1 eV per atom too far below white tin, the metal (against the real difference in Mehl et al., arXiv:2010.07168). So a metal's formation energy can be about 0.1 eV too high for each Sn atom, as our fit to measured intermetallics also finds, with a wide scatter. That changes its energy above the hull only where elemental Sn is a competing phase."], "values": {"formation_energy_eV_per_atom": -0.308, "energy_above_hull_meV_per_atom": 18, "cohesive_energy_eV_per_atom": 4.08, "band_gap_eV": 0.0, "states_at_fermi_level_per_eV_per_atom": 0.47, "unenhanced_sommerfeld_coefficient_mJ_per_K2_per_mol_of_atoms": 1.11, "density_g_per_cm3": 8.4, "volume_Å3_per_atom": 21.58, "magnetic_order": "none", "formation_energy_with_spin_orbit_eV_per_atom": -0.308, "band_gap_with_spin_orbit_eV": 0.0, "states_at_fermi_level_with_spin_orbit_per_eV_per_atom": 0.48, "dimensions_of_bonding": 3, "is_polar": false, "nearest_neighbours_Å": {"Ag–Sn": 2.86, "Sn–Sn": 2.95, "Zr–Sn": 3.03}, "neighbours": {"Zr": "8 Sn (4 at 3.03 and 4 at 3.12 Å) and 4 Ag at 3.36 Å [distorted cuboctahedron]", "Ag": "4 Sn at 2.86 Å, 4 Ag at 2.95 Å and 4 Zr at 3.36 Å [cuboctahedron]", "Sn1": "8 Sn (4 at 2.95 and 4 at 3.66 Å) and 4 Zr at 3.12 Å", "Sn2": "4 Ag at 2.86 Å, 4 Zr at 3.03 Å and 4 Sn at 3.66 Å"}, "lowest_mixture_of_other_formulas": [{"formula": "ZrSn2", "space_group": "Fddd", "share_of_atoms": 0.75, "formation_energy_eV_per_atom": -0.434, "structure_is_from": "the Materials Project"}, {"formula": "Ag", "share_of_atoms": 0.25}], "energy_above_that_mixture_meV_per_atom": 18}, "structure": {"origin_choice": 2, "cell": {"a": 4.176, "c": 9.896}, "sites": [["Zr", "2c", 0.25, 0.25, 0.2659], ["Ag", "2a", 0.75, 0.25, 0], ["Sn", "2b", 0.75, 0.25, 0.5], ["Sn", "2c", 0.25, 0.25, 0.8031]], "relaxed_in": "r²SCAN", "before_relaxation": {"source": "a calculated one from the Open Quantum Materials Database", "space_group": "P4/nmm", "origin_choice": 2, "cell": {"a": 4.207, "c": 9.848}, "sites": [["Zr", "2c", 0.25, 0.25, 0.2648], ["Ag", "2a", 0.75, 0.25, 0], ["Sn", "2b", 0.75, 0.25, 0.5], ["Sn", "2c", 0.25, 0.25, 0.8001]]}}, "notes_on_the_results": {"notes": ["No lower state came from starting with parallel or opposed spins."]}, "run_times": {"relaxation_and_ground_state": ["The learned potential PET-MAD, first guess at the structure, which DFT may not use (8 atoms): 13 s on 4 vCPUs (AMD EPYC).", "r²SCAN single point, 10 runs: from 7 s (8 atoms, 196 k-points, spin-polarised, light settings) to 24 s (16 atoms, 98 k-points, spin-polarised, light settings) on 4 vCPUs (AMD EPYC), summing to 2.3 min.", "r²SCAN single point, 2 runs (16 atoms, 108 k-points, spin-polarised, light settings): 10 to 17 s each on 16 vCPUs (AMD EPYC).", "r²SCAN relaxation (8 atoms, 256 k-points, 6 steps): 19 s on 4 vCPUs (AMD EPYC).", "r²SCAN relaxation (8 atoms, 576 k-points, 4 steps): 11 s on 16 vCPUs (AMD EPYC).", "r²SCAN single point with band energies (8 atoms, 256 k-points, bands at 144 k-points): 8 s on 16 vCPUs (AMD EPYC).", "r²SCAN single point with density of states (8 atoms, 147 k-points, 1,176-point k-mesh for the density of states): 17 s on 4 vCPUs (AMD EPYC).", "r²SCAN+SOC single point with density of states (8 atoms, 147 k-points, 1,176-point k-mesh for the density of states): 19 s on 16 vCPUs (AMD EPYC).", "Together these used 30 vCPU-minutes."]}}